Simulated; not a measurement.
{"formula": "NaFeCl14", "space_group": "P1", "property": "relaxed structure and formation energy", "method": {"name": "r²SCAN+rVV10", "program": "dft", "known_error": "On crystals of molecules or chains in our tests, it missed measured formation enthalpies by 0.07 eV per atom and volumes by 3% on average. Its competing phases and elements may have used any of our builds. Put on one zero, their energies agreed within 0.13 meV per atom in nine of ten, but about one magnetic run in fifty ended in another state."}, "notes": ["DFT took every step of the relaxation. No distortion of lower symmetry was looked for, except any that an order of spins or orbitals brings, so the crystal may be unstable against one.", "The hull is built from a list of measured and predicted phases of these elements, in the same method. Most of those were relaxed by a learned potential and then loosely by DFT, which in a few left the potential's cell as it was.", "In our tests the cohesive energies of 22 transition metals missed by 0.4 eV per atom on average, and a compound carries its elements' errors in proportion.", "A label such as Cl1 counts that element's sites, in the structure's order.", "The formation energy is relative to bcc Na, ferromagnetic bcc Fe and Cl₂ molecules.", "Its gap is called direct or indirect in the zone of the magnetic cell, which is twice as large as the crystal's primitive cell and folds its bands.", "Without a U, the gap in r²SCAN+rVV10 of a compound with moments on an open d shell can be several times too narrow.", "r²SCAN+rVV10 can choose the wrong magnetic order, or give one to a crystal that really has none."], "caution": "Some of these results are doubtful; see the notes after them.", "values": {"formation_energy_eV_per_atom": -0.586, "energy_above_hull_meV_per_atom": 104, "cohesive_energy_eV_per_atom": 2.11, "band_gap_eV": 0.99, "gap_is_direct": false, "least_direct_gap_eV": 1.02, "density_g_per_cm3": 2.32, "volume_Å3_per_atom": 25.74, "magnetic_order": "antiferromagnetic", "kind_of_order_is_decided_in_this_method": true, "net_moment_μB_per_formula_unit": 0.0, "dimensions_of_bonding": 1, "is_polar": true, "nearest_neighbours_Å": {"Cl–Cl": 2.01, "Fe–Cl": 2.14, "Na–Cl": 2.75}, "neighbours": {"Na": "8 Cl (7 at 2.75 to 2.99 and 1 at 3.40 Å) [1 more Cl at 3.86 Å]", "Fe": "6 Cl (5 at 2.14 to 2.36 and 1 at 2.96 Å) [FeCl₆ octahedron, uneven bonds, angles 83 to 98°]", "Cl1": "1 Cl at 2.01 Å and 1 Fe at 2.96 Å (Cl–Cl–Fe 104°)", "Cl2, Cl5 and Cl6": "1 Cl at 2.01 to 2.03 Å and 1 Na at 2.91 to 2.99 Å", "Cl3": "1 Cl at 2.46 Å and 1 Na at 2.75 Å", "Cl4 and Cl11": "1 Fe at 2.22 to 2.23 Å and 1 Na at 2.80 to 2.93 Å", "Cl7": "1 Cl at 2.01 Å and 1 Na at 3.40 Å", "Cl8, Cl13 and Cl14": "1 Cl at 2.01 to 2.03 Å", "Cl9 and Cl12": "1 Fe at 2.14 to 2.17 Å", "Cl10": "1 Fe at 2.36 Å, 1 Cl at 2.46 Å (Fe–Cl–Cl 169°) and 1 Na at 2.91 Å"}, "shortest_distances_of_other_pairs_Å": {"Na–Fe": 3.47}, "lowest_mixture_of_other_formulas": [{"formula": "Cl2", "space_group": "Cmce", "share_of_atoms": 0.625, "formation_energy_eV_per_atom": -0.207, "structure_is_from": "the Materials Project"}, {"formula": "NaFeCl4", "space_group": "P2_12_12_1", "share_of_atoms": 0.375, "formation_energy_eV_per_atom": -1.494, "structure_is_from": "the Materials Project"}], "energy_above_that_mixture_meV_per_atom": 104}, "structure": {"cell": {"a": 5.986, "b": 8.196, "c": 9.058, "alpha": 107.84, "beta": 98.67, "gamma": 96.68}, "sites": [["Na", "1a", 0, 0, 0], ["Fe", "1a", 0.6388, 0.6753, 0.6858], ["Cl", "1a", -0.217, 0.3416, 0.5302], ["Cl", "1a", 0.3271, 0.7813, 0.0871], ["Cl", "1a", 0.3898, 0.195, 0.9743], ["Cl", "1a", -0.0303, 0.8096, 0.6643], ["Cl", "1a", 0.0333, 0.3871, 0.1067], ["Cl", "1a", 0.2011, 0.1692, 0.3337], ["Cl", "1a", 0.6267, 0.9161, 1.227], ["Cl", "1a", 0.6908, 0.1903, 0.6561], ["Cl", "1a", 0.3402, 0.5172, 0.7031], ["Cl", "1a", 0.5393, -0.0546, 0.8165], ["Cl", "1a", 0.8236, 0.6439, 0.9051], ["Cl", "1a", 0.4916, 0.6538, 0.4448], ["Cl", "1a", 0.8384, 0.5106, 0.2554], ["Cl", "1a", 1.1091, 0.0076, 0.4513]], "relaxed_in": "r²SCAN+rVV10", "before_relaxation": {"source": "a calculated one from the Alexandria database", "space_group": "P1", "cell": {"a": 7.465, "b": 8.192, "c": 10.498, "alpha": 97.83, "beta": 102.9, "gamma": 99.78}, "sites": [["Na", "1a", 0, 0, 0], ["Fe", "1a", 0.463, 0.942, 0.8536], ["Cl", "1a", 0.0779, 0.375, 0.5513], ["Cl", "1a", 0.1522, 0.7601, 0.1235], ["Cl", "1a", 0.263, 0.1239, 0.8598], ["Cl", "1a", 0.2764, 0.8049, 0.669], ["Cl", "1a", 0.3115, 0.2893, 0.1139], ["Cl", "1a", 0.3319, 0.4067, 0.3041], ["Cl", "1a", 0.3708, 0.7809, 0.9947], ["Cl", "1a", 0.6037, 0.1938, 0.6323], ["Cl", "1a", 0.6212, 0.4372, 0.7061], ["Cl", "1a", 0.6836, 0.1367, 0.9981], ["Cl", "1a", 0.6868, 0.8059, 0.8134], ["Cl", "1a", 0.6919, 0.6205, 0.3237], ["Cl", "1a", 0.945, 0.7584, 0.3253], ["Cl", "1a", 0.9962, 0.1351, 0.4539]]}}, "notes_on_the_results": {"notes": ["The crystal's relaxation moved far from the starting structure.", "Through its 8 Cl, Na shares a face with 1 Fe. Through its 6 Cl, Fe shares a face with 1 Na.", "The strongest bonds, judged by their lengths, form chains and separate Cl₂ groups, and the shortest contact between those is Cl–Cl at 2.95 Å.", "Started from a learned potential's guess instead, DFT relaxes the crystal into another form, which isn't clearly lower."]}, "run_times": {"relaxation_and_ground_state": ["The learned potential PET-OMat, first guess at the structure, which DFT may not use (16 atoms): 17 s on 4 vCPUs (AMD EPYC).", "r²SCAN+rVV10 single point, 41 runs: from 11 s (16 atoms, 36 k-points, light settings) to 46 s (16 atoms, 96 k-points, spin-polarised) on 16 vCPUs, summing to 16 min.", "r²SCAN+rVV10 relaxation, 10 runs (spin-polarised): from 21 s (16 atoms, 30 k-points, 2 steps) to 2.5 min (16 atoms, 54 k-points, 9 steps) on 16 vCPUs, summing to 11 min.", "r²SCAN+rVV10 single point with band energies, 2 runs (32 atoms, 48 k-points, spin-polarised): 2.5 min (bands at 51 k-points) and 4.4 min (bands at 116 k-points) on 16 vCPUs (Intel Xeon).", "Together these used 9.1 vCPU-hours."]}}